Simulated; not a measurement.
{"formula": "ZrTi2PtN", "space_group": "P4/mmm", "property": "optical response and colour of a metal", "method": {"name": "r²SCAN", "program": "dft", "known_error": "In our tests on 21 metals, its reflectance near 633 nm missed the measured one by 4 percentage points in the median, but by 19 to 28 in copper, TiN and AuAl₂, and in an earlier test by 38 in VN."}, "notes": ["The spectrum is that of independent particles, without local fields or spin–orbit coupling. The free electrons' damping isn't calculated, but taken as 0.1 eV. The transitions between bands are smeared by 0.1 eV, and their lifetimes, which would smooth peaks and dips, are left out.", "A reflectance is a flat surface's at normal incidence, and the colour is that of its mirror reflection in daylight. They and ε are means over polarisations. The film is free-standing and has that mean ε, and the sunlight is AM1.5G. The sphere is far smaller than the wavelength, and a value for a range is a mean over photon energy.", "These are the figures of the magnetic order that is given, and can change much with that order. The plasma energy and colour can be far off if the moments are false.", "The lowest plasmon is taken as the first energy at which ε₁ rises through zero with an ε₂ under 2, or under 5 if that zero is sharp. The strongest peak of energy loss can lie far higher. Over 8 eV ε₁ often grazes zero, so the plasmon can be many eV wide, and another zero could have counted. Its energy hasn't been tested against measurement."], "caution": "The crystal's structure or ground state is in some doubt; see the notes after the results.", "values": {"unscreened_plasma_energy_of_free_electrons_eV": 3.61, "polarisation_of_plasmon_and_onset": "none, as they are those of the mean ε", "lowest_plasmon_eV": 13.49, "interband_onset_eV": null, "reflectance_percent": {"450 nm": 49, "550 nm": 49, "633 nm": 50, "650 nm": 52}, "permittivity_at_633_nm": {"ε1": 0.39, "ε2": 17}, "interband_ε2": {"0.5 eV": 38, "0.75 eV": 33, "1 eV": 31, "1.25 eV": 28, "1.5 eV": 25, "2 eV": 17, "3 eV": 12, "5 eV": 8.2}, "colour_CIELAB": {"L*": 75, "a*": 0, "b*": 0, "C*": 1}, "sunlight_absorbed_by_an_opaque_piece_percent": 46, "daylight_through_a_10_nm_film_percent": 27, "width_of_hyperbolic_range_eV": 0.0, "absorption_of_a_small_sphere_in_water_um2_per_um3": {"400 to 700 nm": 16, "700 to 1350 nm": 5.1}, "mean_interband_ε2_from_800_to_2500_nm": 31}, "structure": {"cell": {"a": 4.098, "c": 4.408}, "sites": [["Zr", "1a", 0, 0, 0], ["Ti", "2e", 0, 0.5, 0.5], ["Pt", "1c", 0.5, 0.5, 0], ["N", "1b", 0, 0, 0.5]], "relaxed_in": "r²SCAN", "starting_structure": "a calculated one from the Alexandria database"}, "ground_state": {"method": "r²SCAN", "program": "dft", "energy_above_hull_meV_per_atom": 65, "magnetic_order": "ferromagnetic", "kind_of_order_is_decided_in_this_method": false}, "notes_on_the_results": {"notes": ["The free electrons' plasma energy is 3.61 eV (3.6 across c and 3.7 along c). The mean ε₁ first rises through zero at 0.68 eV, but with an ε₂ of 37 that is too damped to count as a plasmon. The lowest zero that is sharp, or has little loss, is the plasmon at 13.49 eV.", "Up to 8 eV, the mean ε₂ of the transitions between bands has local peaks of 14 at 3.9 eV and 10 at 6.0 eV. It is already over 1 at 0.3 eV, the lowest energy that is looked at, so no onset is given. A clear window, in which it stays under 1 just above the plasmon, is looked for only where the plasmon lies under 5 eV.", "At 633 nm, by axis, ε is 1.4 + 15i across c and −1.5 + 23i along c. Depending on the polarisation, it reflects 47% across c and 57% along c, a contrast of 10 points.", "Between 0.5 and 5 eV, a small sphere of it in water absorbs with its most prominent peak at 3.14 eV, where its cross-section for each volume is 28 μm² per μm³ and ε is 0.14 + 7.9i for the polarisation that absorbs most. By 5 eV that cross-section has risen further, to 60. The sphere's plasmon needs ε₁ near −3.5 and a small ε₂.", "From 1.85 eV to 2.47 eV, ε₁ is negative for one polarisation and positive for another, and that is the widest of several such stretches. But to count as hyperbolic it has to be larger in size than ε₂ in both, and no such range is 0.05 eV wide. Within that stretch it comes nearest at 2.28 eV, where ε is 6.5 + 17i across c and −2.4 + 17i along c.", "The remaining notes are on the crystal's structure and ground state.", "DFT often gives a metal weak moments that the real one lacks, so this one's may not be real."]}, "run_times": {"this_property": ["r²SCAN single point with independent-particle optics (5 atoms, 1,134 k-points, 567-point k-mesh for the optics, 74 bands, k·p interpolation between the k-points, spin-polarised): 73 s on 4 vCPUs (AMD EPYC)."]}}